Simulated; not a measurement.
{"formula": "Rb3U2PuTe6", "space_group": "C2/m", "property": "relaxed structure and formation energy", "method": {"name": "r²SCAN+rVV10", "program": "dft", "known_error": "On compounds of Pa to Cm in our tests, with or without rVV10, it missed over 50 measured formation enthalpies by 0.07 to 0.08 eV per atom and 147 volumes by 2.2% on average. Its competing phases and elements may have used any of our builds. Put on one zero, their energies agreed within 0.13 meV per atom in nine of ten, but about one magnetic run in fifty ended in another state."}, "notes": ["A learned potential took the relaxation's first steps, and DFT finished it. No distortion of lower symmetry was looked for, except any that an order of spins or orbitals brings, so the crystal may be unstable against one.", "The hull is built from a list of measured and predicted phases of these elements, in the same method. Most of those were relaxed by a learned potential and then loosely by DFT, which in a few left the potential's cell as it was.", "In our tests the cohesive energies of Th to Cm missed by up to 1 eV per atom.", "The density takes Pu's mass number as 244.", "A label such as Rb1 counts that element's sites, in the structure's order.", "The formation energy is relative to bcc Rb, α-U, distorted δ-Pu (not its usual form, antiferromagnetic in r²SCAN+rVV10, unlike the real metal) and trigonal Te.", "Our list of phases has no other structure of this formula, so none was compared.", "A partly filled 5f shell has several states in r²SCAN, and a calculation can end in one that is up to 0.1 eV per atom above the lowest, with another gap and another ranking of the magnetic orders.", "The moments on uranium and plutonium are the spins alone, without the orbital moment, which opposes the spin and is usually as large or larger. The real moments on uranium and plutonium, and their order, may be quite different, or they may vanish. With five 5f electrons plutonium's real moment is about 1 μB at most, and with six it is zero, so a larger spin here doesn't mean a larger real moment.", "Uranium and plutonium have no stable isotopes, so this crystal is radioactive.", "r²SCAN+rVV10 can choose the wrong magnetic order, or give one to a crystal that really has none."], "caution": "Some of these results are doubtful; see the notes after them.", "structure": {"cell": {"a": 8.012, "b": 13.758, "c": 8.839, "beta": 107.32}, "sites": [["Rb", "2a", 0, 0, 0], ["Rb", "4g", 0, 0.334, 0], ["U", "4h", 0, 0.167, 0.5], ["Pu", "2d", 0, 0.5, 0.5], ["Te", "4i", 0.2337, 0, 0.706], ["Te", "8j", 0.2361, 0.3335, 0.7069]], "relaxed_in": "r²SCAN+rVV10", "before_relaxation": {"source": "a calculated one from the Alexandria database", "space_group": "C2/m", "cell": {"a": 7.911, "b": 13.703, "c": 8.971, "beta": 107.1}, "sites": [["Rb", "2a", 0, 0, 0], ["Rb", "4g", 0, 0.3347, 0], ["U", "4h", 0, 0.1668, 0.5], ["Pu", "2d", 0, 0.5, 0.5], ["Te", "4i", 0.229, 0, 0.7012], ["Te", "8j", 0.2363, 0.331, 0.7016]]}}, "values": {"formation_energy_eV_per_atom": -1.323, "energy_above_hull_meV_per_atom": 0, "cohesive_energy_eV_per_atom": 4.09, "band_gap_eV": 0.27, "gap_is_direct": false, "least_direct_gap_eV": 0.29, "density_g_per_cm3": 6.22, "volume_Å3_per_atom": 38.76, "magnetic_order": "antiferromagnetic", "kind_of_order_is_decided_in_this_method": true, "net_moment_μB_per_formula_unit": 0.0, "dimensions_of_bonding": 3, "is_polar": false, "nearest_neighbours_Å": {"U–Te": 3.17, "Pu–Te": 3.18, "Rb–Te": 3.63}, "neighbours": {"Rb1": "6 Te at 3.63 Å [RbTe₆ octahedron, angles 78 to 102°]", "Rb2": "6 Te (2 at 3.63 and 4 at 3.64 Å) [RbTe₆ octahedron, angles 78 to 102°]", "U": "6 Te (2 at 3.17 and 4 at 3.18 Å) [UTe₆ octahedron, angles 87 to 93°]", "Pu": "6 Te (4 at 3.18 and 2 at 3.19 Å) [PuTe₆ octahedron, angles 87 to 93°]", "Te1": "2 U at 3.17 Å, 1 Pu at 3.19 Å and 3 Rb (1 at 3.63 and 2 at 3.64 Å)", "Te2": "2 U at 3.18 Å, 1 Pu at 3.18 Å and 3 Rb (2 at 3.63 and 1 at 3.64 Å)"}, "lowest_mixture_of_other_formulas": [{"formula": "Rb2UPuTe4", "space_group": "P2/m", "share_of_atoms": 0.667, "formation_energy_eV_per_atom": -1.359, "structure_is_from": "Alexandria"}, {"formula": "RbUTe2", "space_group": "R-3m", "share_of_atoms": 0.333, "formation_energy_eV_per_atom": -1.246, "structure_is_from": "Alexandria"}], "energy_above_that_mixture_meV_per_atom": -2}, "notes_on_the_results": {"notes": ["Through its 6 Te, U shares edges with 3 U and 3 Pu. Through its 6 Te, Pu shares edges with 6 U. That count leaves out Rb.", "The relaxed crystal is itself among the listed phases, one from Alexandria.", "Its gap is called direct or indirect in the zone of the magnetic cell, which is 4 times as large as the crystal's primitive cell and folds its bands. Spin–orbit coupling, which is left out, splits the 5f bands of uranium and plutonium, and may change the band gap markedly.", "A further run with spin–orbit coupling didn't finish.", "In r²SCAN+rVV10, a gap as narrow as this crystal's is often half the real one, or less."]}, "run_times": {"relaxation_and_ground_state": ["The learned potential PET-OMat, first guess at the structure, which DFT may not use (12 atoms): 8 s on 4 vCPUs (AMD EPYC).", "r²SCAN+rVV10 single point, 6 runs (12 atoms, spin-polarised): from 65 s (30 k-points, light settings) to 12 min (3×3×3 k-mesh) on 4 vCPUs, summing to 32 min.", "r²SCAN+rVV10 single point, 13 runs (spin-polarised): from 64 s (24 atoms, 12 k-points, light settings) to 15 min (24 atoms, 48 k-points) on 16 vCPUs (AMD EPYC), summing to 61 min.", "r²SCAN+rVV10 relaxation, 4 runs (spin-polarised): from 5.2 min (12 atoms, 144 k-points, 2 steps) to 9.5 min (12 atoms, 45 k-points, 6 steps) on 16 vCPUs (AMD EPYC), summing to 31 min.", "r²SCAN+rVV10 relaxation, 6 runs (spin-polarised): from 5.0 min (12 atoms, 100 k-points, 2 steps) to 90 min (48 atoms, 16 k-points, 6 steps) on 32 vCPUs, summing to 3.9 h.", "r²SCAN+rVV10 relaxation, with its SCF unconverged, 4 runs (spin-polarised): from 3.9 min (12 atoms, 100 k-points) to 20 min (48 atoms, 36 k-points) on 16 vCPUs, summing to 49 min.", "r²SCAN+rVV10 single point with band energies, with its SCF unconverged, 6 runs (48 atoms, 36 k-points, spin-polarised): from 19 min (bands at 51 k-points) to 46 min (bands at 48 k-points) on 16 vCPUs (AMD EPYC), summing to 3.1 h.", "r²SCAN+rVV10 single point with band energies, 3 runs (48 atoms, 36 k-points, spin-polarised): from 67 min (bands at 51 k-points) to 1.7 h (bands at 54 k-points) on 32 vCPUs (Intel Xeon), summing to 4.0 h.", "r²SCAN+rVV10 single point with band energies (48 atoms, 9 k-points, bands at 13 k-points, spin-polarised): 23 min on 16 vCPUs (AMD EPYC).", "r²SCAN+rVV10+SOC single point with band energies, with its SCF unconverged (48 atoms, 9 k-points, bands at 13 k-points): 4.3 h on 16 vCPUs (Intel Xeon).", "r²SCAN+rVV10+SOC single point with band energies, unfinished (48 atoms, 9 k-points, bands at 13 k-points): 5.0 h on 16 vCPUs (Intel Xeon).", "Together these used 501 vCPU-hours."]}}